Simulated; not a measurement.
{"formula": "Cs2LiCrI6", "space_group": "P-3m1", "property": "relaxed structure and formation energy", "method": {"name": "r²SCAN+U+rVV10 (U = 1 eV on Cr)", "program": "our DFT code", "known_error": "On oxides and halides with a U in our tests, it missed measured formation enthalpies by 0.03 eV per atom and volumes by 2% on average. Its competing phases and elements may have used any of our builds. Put on one zero, their energies agreed within 0.13 meV per atom in nine of ten, but about one magnetic run in fifty ended in another state."}, "notes": ["A learned potential took the relaxation's first steps, and DFT finished it. No distortion of lower symmetry was looked for, except any that an order of spins or orbitals brings, so the crystal may be unstable against one.", "The values with spin–orbit coupling rest on a further run, with no atom moved and the spins started along c. All the others leave it out. In our tests on six compounds, our DFT code and VASP differed by 0.01 eV per atom on average in the coupling's effect on the formation energy.", "The hull is built from a list of measured and predicted phases of these elements, in the same method. Most of those were relaxed by a learned potential and then loosely by DFT, which in a few left the potential's cell as it was.", "The energies of the metals with a U, and of O₂, F₂ and Cl₂, each have a shift that is fitted to measured formation enthalpies.", "The formation energy is relative to bcc Cs, bcc Li, Cr's fitted energy and solid I₂.", "Our list of phases has no other structure of this formula, so none was compared.", "Its gap is called direct or indirect in the zone of the magnetic cell, which is twice as large as the crystal's primitive cell and folds its bands.", "In our tests on five chlorides and bromides, the gap in r²SCAN with a U was up to 1.5 eV too narrow.", "r²SCAN+U+rVV10 can choose the wrong magnetic order, or give one to a crystal that really has none."], "structure": {"cell": {"a": 8.036, "c": 6.849}, "sites": [["Cs", "2d", "1/3", "2/3", 0.2556], ["Li", "1a", 0, 0, 0], ["Cr", "1b", 0, 0, 0.5], ["I", "6i", 0.1626, 0.8374, 0.7326]], "relaxed_in": "r²SCAN+U+rVV10 (U = 1 eV on Cr)", "before_relaxation": {"source": "a calculated one, made by putting other elements into a structure from the Materials Project or the Crystallography Open Database and relaxing it with the learned potential PET-OMat", "space_group": "P-3m1", "cell": {"a": 8.285, "c": 7.106}, "sites": [["Cs", "2d", "1/3", "2/3", 0.2796], ["Li", "1a", 0, 0, 0], ["Cr", "1b", 0, 0, 0.5], ["I", "6i", 0.1567, 0.8433, 0.7277]]}}, "values": {"formation_energy_eV_per_atom": -1.246, "energy_above_hull_meV_per_atom": 0, "band_gap_eV": 1.23, "gap_is_direct": false, "least_direct_gap_eV": 1.34, "density_g_per_cm3": 4.71, "volume_Å3_per_atom": 38.3, "magnetic_order": "antiferromagnetic", "kind_of_order_is_decided_in_this_method": true, "net_moment_μB_per_formula_unit": 0.0, "formation_energy_with_spin_orbit_eV_per_atom": -1.233, "band_gap_with_spin_orbit_eV": 1.15, "dimensions_of_bonding": 3, "is_polar": false, "nearest_neighbours_Å": {"Cr–I": 2.77, "Li–I": 2.91, "Cs–I": 4.02}, "neighbours": {"Cs": "12 I (6 at 4.02, 3 at 4.04 and 3 at 4.30 Å) [CsI₁₂ anticuboctahedron]", "Li": "6 I at 2.91 Å [LiI₆ octahedron, angles 85 to 95°]", "Cr": "6 I at 2.77 Å [CrI₆ octahedron]", "I": "1 Cr at 2.77 Å, 1 Li at 2.91 Å and 4 Cs (2 at 4.02, 1 at 4.04 and 1 at 4.30 Å)"}, "shortest_distances_of_other_pairs_Å": {"Li–Cr": 3.42}, "lowest_mixture_of_other_formulas": [{"formula": "Cs3Cr2I9", "space_group": "P6_3/mmc", "share_of_atoms": 0.7, "formation_energy_eV_per_atom": -1.122, "structure_is_from": "the Materials Project"}, {"formula": "Cs3Li2I5", "space_group": "C2/m", "share_of_atoms": 0.167, "formation_energy_eV_per_atom": -1.628, "structure_is_from": "the Materials Project"}, {"formula": "LiI", "space_group": "Fm-3m", "share_of_atoms": 0.133, "formation_energy_eV_per_atom": -1.365, "structure_is_from": "the Materials Project"}], "energy_above_that_mixture_meV_per_atom": -7}, "notes_on_the_results": {"notes": ["Through its 6 I, Li shares faces with 2 Cr. Through its 6 I, Cr shares faces with 2 Li. That count leaves out Cs.", "The relaxed crystal is itself among the listed phases, one from our own calculations.", "Occupations of the d shells' natural orbitals, out of 1 for each spin, with U = 1 eV on Cr: Cr, majority 0.99 × 3, 0.52, 0.51 and minority 0.24 × 2, 0.06 × 3."]}, "run_times": {"relaxation_and_ground_state": ["Our DFT code, r²SCAN+U+rVV10 single point, 4 runs (spin-polarised): from 16 s (10 atoms, 36 k-points, light settings) to 29 s (20 atoms, 18 k-points, light settings) on 4 vCPUs (Intel Xeon), summing to 86 s.", "Our DFT code, r²SCAN+U+rVV10 single point, 2 runs (20 atoms, 24 k-points, spin-polarised, light settings): 16 to 17 s each on 16 vCPUs (Intel Xeon).", "Our DFT code, r²SCAN+U+rVV10 relaxation, 4 runs (spin-polarised): from 16 s (10 atoms, 36 k-points, 6 steps) to 40 s (20 atoms, 72 k-points, 2 steps) on 16 vCPUs (Intel Xeon), summing to 92 s.", "Our DFT code, r²SCAN+U+rVV10 single point with band energies, 3 runs (20 atoms, spin-polarised): from 22 s (12 k-points, bands at 12 k-points) to 99 s (72 k-points, bands at 58 k-points) on 16 vCPUs (Intel Xeon), summing to 2.9 min.", "Our DFT code, r²SCAN+U+rVV10+SOC single point with band energies (20 atoms, 12 k-points, bands at 12 k-points): 31 s on 16 vCPUs (AMD EPYC).", "Together these used 93 vCPU-minutes."]}}